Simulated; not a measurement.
{"title": "A matched pair for the selective deposition of Mo: MoOF₄, with no inhibitor, on Mo(110) and on SiO₂", "precursor": "MoOF₄ [tetrafluorooxomolybdenum]", "co-reactant": "H₂ [hydrogen]", "series": ["Selective deposition: MoOF₄ [tetrafluorooxomolybdenum], with no inhibitor, on two surfaces. The first is each member in turn, and the second is amorphous SiO₂ with 4.1 OH per nm²", "Selective deposition: each precursor, with no inhibitor, on two surfaces. The first is bare Mo(110), and the second is amorphous SiO₂ with 4.1 OH per nm²", "Selective deposition: MoOF₄ [tetrafluorooxomolybdenum], with no inhibitor, on two surfaces. The first is bare Mo(110), and the second is each member in turn"], "method": "Plane-wave PAW DFT, on periodic slabs. Learned potentials quenched any glass and proposed the poses and paths, and r²SCAN+rVV10 refined the lowest, so it gives the structures, bond lengths and charges. The other functionals' energies are single points on those structures, with hybrids only where the slab has a gap. A lower pose or path may exist, and only a few sorts of first reaction were searched.", "known_errors": "Such calculations failed our test of whether they predict a measured selectivity. A kinetic rule, which we fixed beforehand, turned their energies into a call of growth on one surface, on the other, or with no selectivity. It was right for 22 of 50 published cases (44%), where always saying “no selectivity” is right for 25. Of the 25 selective cases it got 6 and had 3 backwards, and it called 9 of the other 25 selective. Where all the functionals agreed it was right for 19 of 38. On 24 further cases it got 11, as does that same guess. This tests the slabs, the energies and that rule together, and says nothing of any one energy's accuracy. The simpler comparisons of rates that are given here weren't tested themselves, and neither they nor the methods' agreement should be read as a forecast of whether or where a film grows. Each surface is one small, ideal patch, which is taken to stay as it is. A rate is that of the most reactive site that was found, however scarce, so a face with few such sites can seem as reactive as one with many. Steps, grain boundaries, dirt, later reactions, the precursor's decomposition in the gas and the growth of nuclei are left out, so a ratio of first steps' rates isn't a film's selectivity. This method's transition states missed our check against measurements: r²SCAN+rVV10 put 18 of 19, mostly of small molecules on silicon and metals, lower against the gas than experiments do, and was off by 0.38 eV on average (76% of their mean size, or 3.7 decades in a rate at 250 °C), and rev-vdW-DF2 by 0.30 eV (59%). A second check judged r²SCAN+rVV10's mean errors by pass marks that we fixed beforehand. Its measurements are mostly of small molecules, and its desorptions mostly of weakly bound ones, near 200 K. The 55 free-energy barriers to desorption from metals were 22% off, mostly too high, which passes, but is no better than guessing one value for all (rev-vdW-DF2 was 30% off, mostly too low, and misses). Without Au and Ag r²SCAN+rVV10's error is 32%, which would miss. The 31 on bare oxides and graphite were 18% off, which passes (rev-vdW-DF2 was 29% off, and misses). The 20 prefactors of desorption were 1.5 decades off, mostly too high, which only just passes, but is no better than guessing one value for all. The 16 free-energy barriers to a first reaction on metals were 26% off, mostly too low, which misses (rev-vdW-DF2 was 26% off, mostly too low, and misses). The 14 free-energy barriers to a layer's decomposition on metals were 51% off, mostly too high, which misses, and is no better than guessing one value for all (rev-vdW-DF2 was 50% off, and misses). The worst was four times too high, in a perfect layer that left its fragments no free site, and 3 more layers gave no value. The 10 chances that a precursor reacts at a collision were 4.2 decades off, too high in 8, which misses, and is no better than guessing one value for all (rev-vdW-DF2 was 4.0 decades off, too high in 8, and misses). About half of those references are our estimates from the dose that saturates a face, whereas the calculation is for its best site. The 12 chances that H₂ or CH₄ reacts at a collision with a metal were 1.6 decades off, too high in 12, which passes (rev-vdW-DF2 was 1.0 decades off, too high in 10, and passes). The 43 full layers' densities were 27% off, which misses. On metals the outcome was right for 42 of 43 molecules that react on heating, and 18 of 27 that leave whole, which misses. Another 5 of its slowest cases hadn't ended. No rate was checked for a precursor of Mo, Ru or Hf, on a native oxide, or for any precursor on a layer. The SiO₂ slab isn't in its lowest form. The values here count from the slab as it was prepared, unless they say otherwise.", "definitions": "Energies are electronic ones, in eV, with no zero-point term. A binding energy, a top and a reaction energy count from the surface and the molecule apart, and are negative where they lie lower. A reaction's top is its highest saddle, or what stands in for one, and its products may lie higher still. Its barrier is that top above the whole molecule's bound state, as it's given. No barrier was searched between that state and the gas or a path's start, so the desorption barrier is taken as the binding's size. A reaction's values are those of the site where its path was followed, and its product may lie lower at another. A table of the fastest reaction's rates takes each method's own fastest at each temperature. A star marks what is bound to the surface, and ·H a molecule or ligand that has taken up a hydrogen.", "rates": {"about": "Rates are by transition-state theory, from each named method's energies on r²SCAN+rVV10's structures, with a value for each temperature. The spread is the range of the methods' logarithms. rev-vdW-DF2 and optB88-vdW are close kin, so their agreement shows little. Gases are ideal, with their translation, rigid rotation, symmetry number and spin. Calculated vibrations are r²SCAN+rVV10's harmonic ones, of the whole molecule and of the surface's light atoms that it engages. A small imaginary one counts as real, and any under 50 cm⁻¹ is raised to that. Estimated vibrations come from a rule of ours, which turns a gas's rigid motions into soft vibrations and is fitted to calculated ones, so their prefactors are only typical ones. On 919 calculated states, most of them outside that fit, it misses the free energy's thermal part by 12% on average (about 13-fold in a rate at 280 °C), and by far more with bulky ligands, so it's shifted to match a like calculated state where there is one. Where H₂ meets a precursor's fragment, the estimate for a top or an added product is instead the median of the like calculated ones, which misses those by 7% on average. Every site is taken to cover 0.2 nm², to match the calculated one, to ignore its neighbours and to trap each molecule that strikes it while it's empty. Desorption follows from that by detailed balance. “At once” marks a constant over kT/h, about 10¹³ s⁻¹, where this theory fails and no spread is given. A reaction's rate is how fast an unreacted site is converted for good, if that were its only reaction. A product can fall back until its by-product leaves, or until a further step uses it up, which is assumed to take a second. Only the time that a site spends unreacted is counted, so a rate can exceed that step's. An H atom that splits off an arriving molecule on a metal is assumed not to return. The rate includes the wait for a molecule, so it can't exceed the collisions, and methods that all reach that limit may still differ on the barrier. Tunnelling, other conformers and a weakly bound molecule's free gliding are left out, so the spread isn't the whole error. These are single steps on an ideal face, and not rates of growth.", "celsius": [250, 400, 550], "pressures_Pa": {"co-reactant": 100}}, "surfaces": {"Mo(110)": {"is": "bare Mo(110)", "work_function_eV": {"r²SCAN+rVV10": 4.74}}, "SiO₂": {"is": "amorphous SiO₂ with 4.1 OH per nm²", "note": "This is one patch of 1.5 nm² of one glass, whose sites differ from each other and from other patches'. It has strained small rings, and hollows about 5 Å deep.", "slab's_band_edges_from_the_vacuum_eV": {"r²SCAN+rVV10": {"highest_filled": -8.15, "lowest_empty": -1.93}, "HSE06-D3(BJ)": {"highest_filled": -9.09, "lowest_empty": -1.75}}}}, "precursor_on_the_clean_surfaces": {"Mo(110)": {"cell": "1.12 nm², 64 atoms before the gas, 3×3 k-points and 570 eV", "whole_molecule": "No adsorbed state in which it stays whole is given.", "fastest_reaction_by_r²SCAN+rVV10_at_400_C": {"equation": "MoOF₄ → MoOF₃* + F*", "doubts": ["Some of these results are doubtful; see the notes after them."], "sort": "scission of its Mo–F bond", "bader_charge_of_the_gas's_atoms_at_its_end_e": -2.09, "reaction_energy_eV": {"r²SCAN+rVV10": -4.78, "rev-vdW-DF2": -4.22, "optB88-vdW": -4.32, "spread": "0.56 eV (12%)"}, "vibrations": "calculated", "notes_on_the_results": {"doubts": ["No barrier was found on the path to its product, so its rate is an upper limit.", "Its reaction energy is that of a lower form of the product, to which no way was calculated."]}}, "other_reactions": [{"equation": "MoOF₄ → MoF₄* + O*", "doubts": ["Some of these results are doubtful; see the notes after them."], "r²SCAN+rVV10": {"reaction_energy_eV": -5.01}, "notes_on_the_results": {"doubts": ["Another proposed path, which might be lower, came to nothing in DFT.", "One of its bonds parts where no saddle was located, so its saddle is that of another stage."]}}], "notes_on_the_results": {"doubts": ["No bound state of the whole molecule was found, as the poses that DFT relaxed reacted."]}}, "SiO₂": {"cell": "1.45 nm², 101 atoms before the gas, 1×1 k-points and 570 eV", "whole_molecule": {"held_by": "1 bond between its Mo and the face's O and 1 hydrogen bond between its F and the face's H", "shortest_distances_Å": {"its Mo to the face's O": 2.35, "its F to the face's H": 1.87}, "its_most_stretched_bond": "Mo–F, by 3%", "bader_charge_of_the_bound_molecule_e": -0.07, "binding_energy_eV": {"r²SCAN+rVV10": -1.06, "rev-vdW-DF2": -0.86, "optB88-vdW": -0.98, "HSE06-D3(BJ)": -0.99, "ωB97M-V": -1.02, "spread": "0.20 eV (19%)"}, "vibrations": "calculated", "desorption": {"log10_prefactor_per_second_at_400_C": 17.1, "log10_rate_constant_per_second": {"r²SCAN+rVV10": [8.1, 10.2, 11.4], "rev-vdW-DF2": [10.1, 11.7, 12.7], "optB88-vdW": [8.9, 10.7, 11.9], "HSE06-D3(BJ)": [8.8, 10.7, 11.8], "ωB97M-V": [8.5, 10.4, 11.6], "spread": [2.0, 1.5, 1.3]}}}, "fastest_reaction_by_r²SCAN+rVV10_at_400_C": {"equation": "O–H* + MoOF₄ → O–MoOF₃* + HF", "sort": "exchange of its F with the face's O–H", "lengths_at_its_top_Å": {"O–H, parting": 1.03, "H–F, forming": 1.41, "Mo–O, forming": 2.06}, "reaction_energy_with_the_by_product_in_the_gas_eV": {"r²SCAN+rVV10": -0.51, "rev-vdW-DF2": -0.34, "optB88-vdW": -0.46, "HSE06-D3(BJ)": -0.55, "ωB97M-V": -0.55, "spread": "0.21 eV (41%)"}, "desorption_barrier_of_the_by_product_eV": {"r²SCAN+rVV10": 0.29, "rev-vdW-DF2": 0.25, "optB88-vdW": 0.25, "HSE06-D3(BJ)": 0.2, "ωB97M-V": 0.18, "spread": "0.11 eV (38%)"}, "vibrations": "calculated", "log10_prefactor_per_second_at_400_C": 12.5}, "other_reactions": [{"equation": "O–H* + MoOF₄ → O–MoF₄(OH)*", "r²SCAN+rVV10": {"reaction_energy_eV": -0.4}, "notes_on_the_results": {"doubts": ["At 400 °C its product mostly falls back."]}}, {"equation": "MoOF₄ → MoOF₃* + F*, opening one of the face's Si–O bonds", "r²SCAN+rVV10": {"reaction_energy_eV": -1.48}, "notes_on_the_results": {"doubts": ["At 400 °C its product mostly falls back."]}}]}}, "co_reactant_on_the_clean_surface": {"Mo(110)": {"cell": "1.12 nm², 64 atoms before the gas, 3×3 k-points and 510 eV", "whole_molecule": {"held_by": "2 bonds between its H and the face's Mo", "shortest_distances_Å": {"its H to the face's Mo": 1.88}, "its_most_stretched_bond": "H–H, by 17%", "bader_charge_of_the_bound_molecule_e": -0.17, "binding_energy_eV": {"r²SCAN+rVV10": -0.5, "rev-vdW-DF2": -0.4, "optB88-vdW": -0.35, "spread": "0.15 eV (30%)"}, "vibrations": "calculated", "desorption": {"log10_prefactor_per_second_at_400_C": 14.4, "log10_rate_constant_per_second": {"r²SCAN+rVV10": [10.2, 11.2, 11.7], "rev-vdW-DF2": [11.1, 11.9, 12.3], "optB88-vdW": [11.6, 12.3, 12.6], "spread": [1.4, 0.9]}}}, "fastest_reaction_by_r²SCAN+rVV10_at_400_C": {"equation": "H₂ → H* + H*", "doubts": ["Some of these results are doubtful; see the notes after them."], "sort": "scission of its H–H bond", "lengths_at_its_top_Å": {"H–H, parting": 1.06}, "bader_charge_of_the_gas's_atoms_at_its_end_e": -0.98, "barrier_eV": {"r²SCAN+rVV10": 0.05, "rev-vdW-DF2": 0.07, "optB88-vdW": 0.08, "spread": "0.03 eV"}, "top_eV": {"r²SCAN+rVV10": -0.45, "rev-vdW-DF2": -0.34, "optB88-vdW": -0.27, "spread": "0.18 eV (40%)"}, "reaction_energy_eV": {"r²SCAN+rVV10": -1.62, "rev-vdW-DF2": -1.41, "optB88-vdW": -1.33, "spread": "0.29 eV (18%)"}, "vibrations": "calculated", "log10_prefactor_per_second_at_400_C": 13.0, "notes_on_the_results": {"doubts": ["By r²SCAN+rVV10 at 400 °C its H could return within a second, so its rate holds only if that H is carried off."]}}, "log10_rate_of_the_fastest_reaction_per_site_per_second": {"r²SCAN+rVV10": [6.2, 6.2, 6.1], "rev-vdW-DF2": [6.2, 6.1, 6.0], "optB88-vdW": [6.2, 6.0, 5.9], "spread": [0.0, 0.2, 0.2]}}}, "co_reactant_on_what_the_precursor_leaves_at_250_C": {"SiO₂": {"cell": "1.45 nm², 105 atoms before the gas, 1×1 k-points and 570 eV", "whole_molecule": {"held_by": "no bond or hydrogen bond, going by distances", "shortest_distances_Å": {"its H to the face's Si": 3.41}, "bader_charge_of_the_bound_molecule_e": 0.0, "binding_energy_eV": {"r²SCAN+rVV10": -0.09, "rev-vdW-DF2": -0.11, "optB88-vdW": -0.15, "HSE06-D3(BJ)": -0.12, "ωB97M-V": -0.11, "spread": "0.06 eV"}, "vibrations": "calculated", "desorption": {"log10_prefactor_per_second_at_400_C": 12.0, "log10_rate_constant_per_second": {"r²SCAN+rVV10": [12.2, 12.2, 12.1], "rev-vdW-DF2": [12.1, 12.1, 12.0], "optB88-vdW": [11.6, 11.7, 11.8], "HSE06-D3(BJ)": [11.9, 12.0, 12.0], "ωB97M-V": [12.0, 12.1, 12.0], "spread": [0.6, 0.3]}}}, "fastest_reaction_by_r²SCAN+rVV10_at_400_C": {"equation": "MoOF₃* + H₂ → MoHOF₂* + HF", "sort": "transfer of its hydrogen to the fragment's F", "lengths_at_its_top_Å": {"H–H, parting": 0.94, "H–F, forming": 1.21, "Mo–H, forming": 1.88}, "barrier_eV": {"r²SCAN+rVV10": 1.71, "rev-vdW-DF2": 1.74, "optB88-vdW": 1.83, "HSE06-D3(BJ)": 1.79, "ωB97M-V": 1.84, "spread": "0.13 eV (8%)"}, "top_eV": {"r²SCAN+rVV10": 1.61, "rev-vdW-DF2": 1.63, "optB88-vdW": 1.68, "HSE06-D3(BJ)": 1.67, "ωB97M-V": 1.73, "spread": "0.12 eV (7%)"}, "reaction_energy_with_the_by_product_in_the_gas_eV": {"r²SCAN+rVV10": 1.4, "rev-vdW-DF2": 1.32, "optB88-vdW": 1.38, "HSE06-D3(BJ)": 1.09, "ωB97M-V": 1.11, "spread": "0.31 eV (22%)"}, "desorption_barrier_of_the_by_product_eV": {"r²SCAN+rVV10": 0.21, "rev-vdW-DF2": 0.08, "optB88-vdW": 0.09, "HSE06-D3(BJ)": 0.02, "ωB97M-V": 0.12, "spread": "0.19 eV (90%)"}, "vibrations": "calculated", "log10_prefactor_per_second_at_400_C": 9.5}, "log10_rate_of_the_fastest_reaction_per_site_per_second": {"r²SCAN+rVV10": [-12.6, -9.1, -6.8], "rev-vdW-DF2": [-12.8, -9.2, -6.9], "optB88-vdW": [-13.3, -9.6, -7.2], "HSE06-D3(BJ)": [-13.2, -9.5, -7.2], "ωB97M-V": [-13.8, -9.9, -7.5], "spread": [1.2, 0.8, 0.7]}, "other_reactions": [{"equation": "MoOF₃* + H₂ → MoHF₃(OH)*", "r²SCAN+rVV10": {"top_eV": 2.19, "reaction_energy_eV": 1.19}, "notes_on_the_results": {"doubts": ["At 400 °C its product mostly falls back."]}}]}}, "comparison": {"about": "These are calculated steps on ideal slabs, and no forecast of whether or where a film grows, even where the methods agree. A rule that we built on such steps called 22 of 50 published cases of selective deposition rightly (44%), where always saying “no selectivity” gets 25. What follows comes from the same states as the rates above. The precursor's uptake is how often an empty site gains it for at least a second. Where the bound molecule stays that long, every collision is assumed to count, less any that a calculated saddle before that state turns back. Otherwise it's the collisions times the chance of its likeliest reaction that leaves its central atom there. It has a range where a product can fall back or carry that atom off, or where the whole molecule, if it ignored its neighbours, would fill most sites but leaves within a second, as the further step that uses that state up takes a second or no time. Where r²SCAN+rVV10 has a by-product leave within that second, its calculated exit is the further step, and gives no range.", "log10_of_the_precursor's_uptake_on_Mo(110)_over_that_on_SiO₂": {"r²SCAN+rVV10": [0.0], "rev-vdW-DF2": [0.7, 1.5, 2.1], "optB88-vdW": [0.1, 0.8, 1.5]}, "at_400_C": "By r²SCAN+rVV10, on Mo(110) the precursor is taken up by reacting (MoOF₄ → MoOF₃* + F*), at about 10^4 s⁻¹. On Mo(110) DFT didn't search for a barrier on the way to that path's start, so the rate may be too high. On SiO₂ the precursor is taken up by reacting (O–H* + MoOF₄ → O–MoOF₃* + HF), at about 10^4 s⁻¹. Its calculated uptake is within tenfold on the two by r²SCAN+rVV10 and optB88-vdW, but at least tenfold faster on Mo(110) by rev-vdW-DF2. It's over 1 s⁻¹ on both by all 3 methods."}, "run_times": {"about": "Measured hours of all the calculations that this pair draws on, most of which other records share. A card is a GPU.", "programs": ["dft", "dft", "PET-MAD-S 1.6.0", "simple-dftd3 1.7"], "r²SCAN+rVV10": {"core_hours": 314.47}, "rev-vdW-DF2": {"core_hours": 27.81}, "optB88-vdW": {"core_hours": 40.26}, "HSE06-D3(BJ)": {"core_hours": 3.21, "card_hours": 0.07}, "ωB97M-V": {"core_hours": 12.84, "card_hours": 0.14}, "searches, and other runs": {"core_hours": 198.22, "card_hours": 0.13}}}